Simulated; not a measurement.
{"formula": "TaMnNiPt", "space_group": "Pmmm", "property": "plasma frequency and Fermi velocity", "method": {"name": "r²SCAN", "program": "The DFT code and BoltzTraP2 26.3.1", "known_error": "In our tests on 28 metals, its plasma frequencies missed the measured ones by 13% in the median and were mostly too high, most of all in the magnets Fe and FeSn, at 1.7 and 2.6 times the measured."}, "notes": ["BoltzTraP2 interpolated the bands from 588 irreducible k-points. The sums over the Fermi surface are at 300 K, without spin–orbit coupling. The plasma frequency is Drude's, unscreened. All electrons are taken to have one mean free path λ, which isn't calculated. Correlations that make electrons heavier are left out.", "These are the figures of the magnetic order that is given, and can change much with that order.", "The remaining notes are on the crystal's structure and ground state.", "r²SCAN can give a metal moments that are too large, or that the real one lacks, and can choose the wrong order."], "structure": {"cell": {"a": 3.695, "b": 3.816, "c": 3.913}, "sites": [["Ta", "1a", 0, 0, 0], ["Mn", "1f", 0.5, 0.5, 0], ["Ni", "1d", 0.5, 0, 0.5], ["Pt", "1g", 0, 0.5, 0.5]], "relaxed_in": "r²SCAN", "starting_structure": "a calculated one from the Alexandria database"}, "values": {"plasma_frequency_eV": 4.03, "rms_fermi_velocity_1e5_m_per_s": 5.46, "resistivity_times_mean_free_path_1e-16_ohm_m2": 18.3, "lowest_plasma_frequency_eV": 3.75, "highest_plasma_frequency_eV": 4.19, "resistivity_times_mean_free_path_along_best_axis_1e-16_ohm_m2": 16.8, "resistivity_times_mean_free_path_along_worst_axis_1e-16_ohm_m2": 20.5, "spin_polarisation_of_current_percent": -61}, "ground_state": {"method": "r²SCAN", "program": "dft", "energy_above_hull_meV_per_atom": 93, "magnetic_order": "ferrimagnetic"}, "notes_on_the_results": {"notes": ["The plasma frequency is 4.19 eV along c, 4.14 along b and 3.75 along a, with a root mean square of 4.03.", "The resistivity times λ is 16.8 × 10⁻¹⁶ Ω m² along b, 18.0 along c and 20.5 along a, with a harmonic mean of 18.3.", "The mean plasma frequency is 1.78 eV for the majority spin and 3.61 eV for the minority spin, which add in squares. In these sums the two spins have 0.02 and 0.27 states per eV and atom, with root-mean-square velocities of 9.04 and 5.08 × 10⁵ m/s. With one relaxation time, the current's spin polarisation is 61%, in favour of the minority spin."]}, "run_times": {"this_property": ["r²SCAN single point with band energies, 3 runs (4 atoms, 3,744 k-points, spin-polarised): from 14 s (bands at 225 k-points) to 20 s (bands at 320 k-points) on 16 vCPUs (AMD EPYC), summing to 49 s.", "BoltzTraP2, band interpolation and Boltzmann transport, 2 runs (4 atoms, 10 bands): 21 s (225 irreducible k-points) and 23 s (588 irreducible k-points) on 4 vCPUs (AMD EPYC).", "Together these used 16 vCPU-minutes."]}}